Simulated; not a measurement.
{"formula": "ReP3", "space_group": "Pnma", "property": "elastic stiffness", "method": {"name": "r²SCAN, from the stresses under strains of about 1% with the atoms relaxed, at 0 K", "program": "dft", "known_error": "In our tests of r²SCAN on semiconductors and insulators without moments, the bulk modulus was typically 6% from the measured one (167 crystals), and the shear modulus 4%, mostly too high (57)."}, "notes": ["The constants are the independent ones, in Voigt's notation, with x along a and y in the plane of a and b.", "The first three moduli are a polycrystal's, as Hill's means of Reuss's and Voigt's bounds, and they give the sound speeds and the Debye temperature. The hydrostatic bulk modulus is a single crystal's, in the limit of zero pressure. The minimum conductivity is Cahill's estimate of what vibrations alone would carry in the same solid fully disordered, at high temperature, and isn't the crystal's.", "An elastically stable crystal can still have unstable vibrations.", "The values leave out spin–orbit coupling.", "The remaining notes are on the crystal's structure and ground state.", "The ground state's two gaps alone don't show whether spin–orbit coupling has inverted the bands.", "With spin–orbit coupling a gap in r²SCAN is usually too narrow, unless the bands are inverted, so it needn't be nearer the real one than the gap without."], "caution": "The crystal's structure or ground state is in some doubt; see the notes after the results.", "structure": {"cell": {"a": 15.386, "b": 3.147, "c": 5.13}, "sites": [["Re", "4c", 0.1502, 0.25, 0.1505], ["P", "4c", 0.0129, 0.25, 0.3536], ["P", "4c", 0.2934, 0.25, 0.9789], ["P", "4c", 0.3821, 0.25, 0.323]], "relaxed_in": "r²SCAN", "starting_structure": "a calculated one from the Materials Project"}, "values": {"bulk_modulus_GPa": 182, "shear_modulus_GPa": 139, "young_modulus_GPa": 333, "poisson_ratio": 0.2, "elastically_stable": true, "elastic_constants_GPa": {"C11": 455, "C12": 46.2, "C13": 114, "C22": 289, "C23": 114, "C33": 382, "C44": 169, "C55": 165, "C66": 101}, "density_g_per_cm3": 7.47, "hydrostatic_bulk_modulus_GPa": 178, "bulk_modulus_bounds_GPa": [178, 186], "shear_modulus_bounds_GPa": [135, 144], "universal_anisotropy_index": 0.37, "bulk_over_shear_modulus": 1.31, "young_moduli_along_x_y_z_GPa": [421, 255, 317], "linear_compressibilities_along_x_y_z_per_TPa": [1.59, 2.67, 1.35], "longitudinal_sound_speed_km_per_s": 7.02, "transverse_sound_speed_km_per_s": 4.32, "mean_sound_speed_km_per_s": 4.77, "debye_temperature_K": 569, "minimum_lattice_thermal_conductivity_W_per_m_K": 1.4}, "measured": ["Measured on ReP3 (phase not stated): density 7.3 g/cm³ (pycnometer)."], "ground_state": {"method": "r²SCAN", "program": "dft", "energy_above_hull_meV_per_atom": 13, "magnetic_order": "none"}, "notes_on_the_results": {"notes": ["The remaining notes are on the crystal's structure and ground state.", "In r²SCAN, a gap as narrow as this crystal's is often half the real one, or less."]}, "run_times": {"this_property": ["r²SCAN relaxation in a fixed cell for the elastic constants, 5 runs (16 atoms, 1,365 k-points): from 83 s (5 steps) to 4.0 min (6 steps) on 16 vCPUs, summing to 10 min.", "r²SCAN relaxation in a fixed cell for the elastic constants (16 atoms, 1,365 k-points, 5 steps): 36 s on one H100 GPU.", "Together these used 2.8 vCPU-hours and 36 s of an H100."]}}